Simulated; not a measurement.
{"formula": "CdP2", "space_group": "Pna2_1", "property": "large polarons", "method": {"name": "r²SCAN, by Fröhlich's model and Feynman's solution of it, from the band masses, the Born charges and the vibrations at Γ", "program": "dft", "known_error": "In our tests on six simple semiconductors and halides, the electrons' coupling lay within 20% of the value that follows from measurements in five (listed by Devreese, arXiv:cond-mat/0004497) and was half of it in CuCl (whose measured phonon we took from memory), and holes, edges of d or f bands and compounds of Pb, Bi or Po weren't tested."}, "notes": ["Masses are in electron masses, at the polar phonons' energy from each band edge, and α is the Fröhlich coupling. The model leaves out short-range forces, which can trap a carrier whatever its α.", "Here k is in the reciprocal vectors of the cell that is given.", "The remaining notes are on the crystal's structure and ground state.", "The gap in r²SCAN is typically 20 to 30% too narrow, by our tests."], "structure": {"cell": {"a": 9.932, "b": 5.434, "c": 5.202}, "sites": [["Cd", "4a", 0.1521, 0.101, 0], ["P", "4a", 0.0065, 0.7259, 0.1488], ["P", "4a", 0.1201, 0.441, 0.3456]], "relaxed_in": "r²SCAN", "starting_structure": "a measured one from the Crystallography Open Database"}, "values": {"electron_frohlich_coupling": 0.356, "electron_polaron_binding_meV": 8.7, "electron_polaron_mass_m_e": 0.54, "hole_frohlich_coupling": 0.384, "hole_polaron_binding_meV": 9.3, "hole_polaron_mass_m_e": 0.63, "mean_longitudinal_polar_phonon_meV": 24}, "ground_state": {"method": "r²SCAN", "program": "dft", "energy_above_hull_meV_per_atom": 0, "magnetic_order": "none"}, "notes_on_the_results": {"notes": ["ε∞ is 8.77 and ε₀ is 10.6, and 1/ε∞ − 1/ε₀, as a mean over directions, is 0.0200. The longitudinal polar modes that screen most lie between 16 and 38 meV.", "Electrons, at a point near k = (0.5, 0.1, 0.08): the conductivity mass is 0.51, and α uses ⟨√m⟩² = 0.53. Summed over the polar modes, α is 0.36, and with a mean phonon of 24 meV the length √(ħ/2mω) is 17.2 Å. The polaron is bound by 8.7 meV, and its mass is 0.54.", "Holes, at a point near k = (0, 0, 0.22): the conductivity mass is 0.59, and α uses ⟨√m⟩² = 0.62. Summed over the polar modes, α is 0.38, and with a mean phonon of 24 meV the length √(ħ/2mω) is 15.9 Å. The polaron is bound by 9.3 meV, and its mass is 0.63. By direction and band, the masses run from about 0.43 to 1.3 or more, so one mass stands for them only roughly. Another valley, 0.11 eV further from the gap, is left out."]}, "run_times": {"this_property": ["r²SCAN DFPT Γ-point phonons, permittivity and Born charges with their ground state (12 atoms, 75 k-points, 144-point k-mesh for the field's response in a reduced basis): 3.1 min on 16 vCPUs (AMD EPYC).", "r²SCAN single point with band energies, 2 runs (12 atoms, 36 k-points): 10 s (bands at 106 k-points) and 23 s (bands at 204 k-points) on 16 vCPUs (AMD EPYC).", "r²SCAN single point with band energies, 5 runs (12 atoms, 36 k-points): from 11 s (bands at 1 k-point) to 27 s (bands at 24 k-points) on 4 vCPUs (Intel Xeon), summing to 93 s.", "Together these used 65 vCPU-minutes."]}}